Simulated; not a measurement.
{"subject": "Diffusion of one O adatom on Rh(110)", "series": ["Adatoms on Rh(110), in which the adatom changes", "O adatoms on metals' fcc (110) faces, in which the substrate's metal changes"], "substrate": "The cell has Rh₈₄ and one adatom, in 10.69 × 11.34 Å at 90°, and is 23.5 Å high. It was cut from the fcc crystal (a = 3.780 Å in PBEsol), with close-packed rows along x, and its lowest 36 atoms are held. The clean slab was relaxed in each semilocal method, also from one random shake, which found nothing lower by over 0.02 eV. No other reconstruction was tried, whatever the real face does.", "method": {"PBEsol": "Plane-wave PAW in the DFT code, with a cutoff of 510 eV (the middle of a smooth one), 3 × 3 k-points centred on Γ, Gaussian smearing of 0.15 eV extrapolated to zero, and a dipole correction. Sites and saddles were run without spin, unless a test of each found a lower magnetic state. Each site and saddle is converged to 0.03 eV/Å on DFT's own forces, and each saddle's DFT curvature along its path is negative or nearly zero, unless a doubt says otherwise. Forces had an SCF tolerance of 1e-6 eV an atom, which is looser than the default. Each energy had the default, and the program's search for lower electronic states. In a magnetic slab that search keeps the order of the slab's moments.", "r²SCAN+rVV10": "Converged in the same way at its own lattice constant (+0.2%), with a cutoff of 570 eV. Its points began at PBEsol's, and it had no search of its own for other sites or paths.", "RPBE": "Converged in the same way at its own lattice constant (+1.9%), with a cutoff of 510 eV. Its points began at PBEsol's, and it had no search of its own for other sites or paths.", "search": "The learned potential PET-MAD-S v1.6.0, corrected to this case's 15 PBEsol points, proposed the structures. From 7 unlike places it found 4 sites and traced 8 paths between sites. Exchange with the surface's atoms isn't covered. Every energy here is DFT's, but which sites a saddle joins, and the stability of each point in other directions, rest on that corrected potential.", "left_out": "The energies have no zero-point or thermal part, and no spin–orbit coupling. The cell is neutral, and the surface has no defects but those named."}, "known_errors": ["Against 87 measured barriers on flat faces, mostly of metals, r²SCAN+rVV10's median error is 26% (0.08 eV), more often too high than too low, which misses our mark of 20%. Between cases that share an adatom or a substrate and differ by over 0.1 eV, it has the right order in 169 of 186 pairs, with a mean error of 47% of the mean difference. The measurements have errors too, and those of different laboratories sometimes differ severalfold. On the 67 that all three have, the median errors are 25% in r²SCAN+rVV10, 26% in PBEsol and 19% in RPBE.", "Against 26 measured adsorption energies of metal atoms, nearly all on metals, r²SCAN+rVV10's median error is 26% (0.53 eV; always guessing the measured median gives 15%), and it binds too strongly in 21. That misses our mark of 10%.", "A harder search from other starts, begun on another potential, was made for 24 random cases of this sort. It changed none of 31 barriers by over 0.03 eV, and 2 more had a value in only one of the searches. Rearranged structures are only met by chance, and it met one over 0.1 eV below the usual search's lowest in 1 of those cases. In one its lowest site was 1.6 eV (20%) higher.", "In 15 random cases on flat metals, two more layers with a finer k-mesh and more vacuum changed barriers by a mean of 0.01 eV (2% of their mean size) and at most 0.03 eV, and adsorption energies by a mean of 0.04 eV (1% or less of their mean size) and at most 0.14 eV. In 1 case the larger cell gave no barrier. In one more the two cells' lowest sites were unlike structures, 2.8 eV apart.", "In 11 random cases on flat metals, a wider cell changed barriers by a mean of 0.01 eV (3% of their mean size) and at most 0.07 eV, and adsorption energies by a mean of 0.04 eV (1% of their mean size) and at most 0.11 eV. In one more the two cells' lowest sites were unlike structures, 1.1 eV apart."], "meanings": "An adsorption energy is from the clean slab and the free atom, and is negative where the atom binds. A barrier for hopping is the highest saddle on the lowest route that was found from the adatom's lowest site to a copy of it, less that site's energy. A structure counts as rearranged, and not as a site, if an atom of the slab has left its place, or if the adatom lies over 2 Å below where it would touch the slab from above (by covalent radii).", "doubts": ["Some of these results are doubtful; see the notes after them."], "energies_eV": {"barrier for hopping, in the easiest direction": {"PBEsol": 0.652, "r²SCAN+rVV10": 0.554, "RPBE": 0.734}, "barrier for hopping, in any other direction": {"PBEsol": 0.71, "r²SCAN+rVV10": 0.653, "RPBE": 0.764}, "adsorption energy": {"PBEsol": -5.736, "r²SCAN+rVV10": -5.071, "RPBE": -4.818}}, "agreement_between_methods": ["The barrier for hopping spans 0.180 eV among these 3 methods, or 28% of their mean size.", "The adsorption energy spans 0.918 eV among these 3 methods, or 18% of their mean size.", "They agree on the sign of each energy that more than one of them gives."], "rates_per_second": {"about": "At 25, 100, 250 and 400 °C, for crossing one copy of that saddle from the site that its barrier counts from, by transition-state theory with no tunnelling or recrossing. Every method takes PBEsol's prefactors, which treat the adatom alone, on a held slab, as a quantum harmonic oscillator. The prefactors haven't been checked against measurements, and an error of 0.1 eV in a barrier changes a rate 49-fold at 25 °C and 5.6-fold at 400 °C.", "hopping, in the easiest direction": {"prefactor": "1.2e13, 1.1e13, 1.0e13, 9.7e12 (from vibrations of 4.9, 13.9 and 16.8 THz at the site, and 8.7 and 14.3 THz across the saddle)", "PBEsol": "1.1e2, 1.7e4, 5.2e6, 1.3e8", "r²SCAN+rVV10": "5.0e3, 3.5e5, 4.6e7, 6.9e8", "RPBE": "4.5e0, 1.3e3, 8.5e5, 3.1e7", "fastest_over_slowest": "1.1e3, 2.7e2, 54, 22"}, "hopping, in any other direction": {"prefactor": "1.1e13, 1.0e13, 9.6e12, 9.3e12 (from vibrations of 4.9, 13.9 and 16.8 THz at the site, and 10.7 and 12.2 THz across the saddle)", "PBEsol": "1.1e1, 2.7e3, 1.4e6, 4.5e7", "r²SCAN+rVV10": "1.0e2, 1.6e4, 4.9e6, 1.2e8", "RPBE": "1.4e0, 4.9e2, 4.2e5, 1.8e7", "fastest_over_slowest": "75, 32, 12, 6.8"}}, "routes_in_PBEsol": {"barrier for hopping, in the easiest direction": "The route runs across the close-packed rows. On the corrected potential the route has 4 moves, of 1.3, 1.0, 1.0 and 1.3 Å, and advances by (0.0, -3.8) Å.", "barrier for hopping, in any other direction": "The route runs along the close-packed rows. On the corrected potential the route has 6 moves, of 1.3, 1.0, 0.8, 0.8, 1.0 and 1.3 Å, and advances by (2.7, 0.0) Å."}, "sites_and_saddles_in_PBEsol": {"lowest site": {"place": "a short bridge, on a row", "nearest_neighbours_A": "2 Rh at 1.86", "height_over_the_clean_slab's_outermost_atom_A": 1.33, "most_displaced_atom_of_the_slab": "Rh, by 0.09 Å", "adatom's_Bader_charge_e": -0.7, "adatom's_Hirshfeld_moment_muB": 0.0, "change_in_the_work_function_eV": 0.19, "atoms_around_the_adatom_A": "O 0.00 0.00 0.00; Rh -1.38 0.00 -1.24; Rh 1.38 0.00 -1.24; Rh 0.00 -1.92 -2.56; Rh 0.00 1.92 -2.56; Rh -1.33 0.00 -3.88; Rh 1.33 0.00 -3.88; Rh -2.67 1.89 -2.51; Rh 2.67 1.89 -2.51; Rh 2.67 -1.89 -2.51; Rh -2.67 -1.89 -2.51"}, "saddle of the hop in the easiest direction": {"energy_over_the_lowest_site_eV": 0.652, "place": "0.4 Å from a hollow of the trough", "nearest_neighbours_A": "1 Rh at 1.99, 1 Rh at 2.02, 1 Rh at 2.37", "height_over_the_clean_slab's_outermost_atom_A": 0.71, "most_displaced_atom_of_the_slab": "Rh, by 0.07 Å", "adatom's_Bader_charge_e": -0.79, "adatom's_Hirshfeld_moment_muB": 0.0, "change_in_the_work_function_eV": 0.06, "adatom's_rough_share_of_the_motion_along_the_path": 0.87, "atoms_around_the_adatom_A": "O 0.00 0.00 0.00; Rh -0.39 -0.23 -1.94; Rh 0.98 1.63 -0.69; Rh 0.95 -2.06 -0.68; Rh -1.72 1.67 -0.69; Rh -1.76 -2.16 -0.71; Rh 2.34 -0.23 -1.94; Rh -3.08 -0.23 -1.91; Rh 0.98 1.68 -3.30; Rh 0.97 -2.11 -3.29; Rh -0.36 3.55 -1.91; Rh -1.71 1.66 -3.28; Rh 3.65 1.66 -0.71"}, "saddle of the hop in another direction": {"energy_over_the_lowest_site_eV": 0.71, "place": "0.3 Å from a long bridge, in the trough", "nearest_neighbours_A": "2 Rh at 1.97", "height_over_the_clean_slab's_outermost_atom_A": 0.9, "most_displaced_atom_of_the_slab": "Rh, by 0.15 Å", "adatom's_Bader_charge_e": -0.77, "adatom's_Hirshfeld_moment_muB": 0.0, "change_in_the_work_function_eV": 0.11, "adatom's_rough_share_of_the_motion_along_the_path": 0.77, "atoms_around_the_adatom_A": "O 0.00 0.00 0.00; Rh -0.32 1.75 -0.84; Rh -0.32 -1.75 -0.84; Rh 1.06 0.00 -2.16; Rh -1.69 0.00 -2.18; Rh 2.41 1.90 -0.90; Rh 2.41 -1.90 -0.90; Rh -3.02 1.88 -0.90; Rh -3.02 -1.88 -0.90; Rh -0.32 1.90 -3.48; Rh -0.32 -1.90 -3.48"}}, "clean_surface": {"work_function_eV": {"PBEsol": 4.78, "r²SCAN+rVV10": 4.71, "RPBE": 4.5}, "top_layer's_d_band_centre_from_the_Fermi_level_eV": {"PBEsol": {"Rh": -1.75}}, "largest_Hirshfeld_moment_of_an_atom_muB": {"PBEsol": 0.0, "r²SCAN+rVV10": 0.97, "RPBE": 0.0}}, "free_atom": {"moment_muB": {"PBEsol": 2.0, "r²SCAN+rVV10": 2.0, "RPBE": 2.0}}, "notes_on_the_results": {"doubts": ["The clean slab is magnetic in r²SCAN+rVV10 (up to 0.97 μB on an atom), but not in PBEsol and RPBE. That magnetism may be an error of the functional, which its values then carry."]}, "run_times": ["r²SCAN+rVV10 relaxation of a bulk metal in the DFT code (1 atoms): 9 s on 8 vCPUs (AMD EPYC).", "r²SCAN+rVV10 relaxation of a clean slab (84 atoms): 2,043 s on 16 vCPUs (AMD EPYC).", "PBEsol relaxation of a bulk metal in the DFT code (1 atoms): 8 s on 8 vCPUs (AMD EPYC).", "PBEsol relaxation of a clean slab, 2 runs (84 atoms): 88 to 456 s each on 16 vCPUs (AMD EPYC).", "search for sites and paths on the learned potential PET-MAD-S v1.6.0 (85 atoms): 317 s on 8 vCPUs (AMD EPYC).", "PBEsol single points that steer the search in the DFT code, 2 runs (85 atoms): 28 to 34 s each on one H100.", "search for sites and paths on the learned potential PET-MAD-S v1.6.0, corrected to the DFT points so far, 2 runs (85 atoms): 298 to 305 s each on 8 vCPUs (AMD EPYC, Intel Xeon).", "PBEsol points that settle a minimum, and its search for lower states, in the DFT code (85 atoms): 38 s on one H100.", "PBEsol points that settle a saddle, and its search for lower states, in the DFT code, 2 runs (85 atoms): 51 to 62 s each on one H100.", "PBEsol single point of a clean slab, with the search for lower states, in the DFT code (84 atoms): 34 s on one H100.", "PBEsol states of a free atom in the DFT code (1 atoms): 16 s on 8 vCPUs (AMD EPYC).", "PBEsol single points for the adatom's vibrations in the DFT code, 3 runs (85 atoms): 23 s each on one H100.", "r²SCAN+rVV10 single point of a clean slab, with the search for lower states, in the DFT code (84 atoms): 1,263 s on 16 vCPUs (Intel Xeon).", "r²SCAN+rVV10 states of a free atom in the DFT code (1 atoms): 51 s on 8 vCPUs (AMD EPYC).", "r²SCAN+rVV10 points that settle a minimum, and its search for lower states, in the DFT code (85 atoms): 51 s on one H100.", "r²SCAN+rVV10 points that settle a saddle, and its search for lower states, in the DFT code, 2 runs (85 atoms): 68 to 72 s each on one H100.", "RPBE relaxation of a bulk metal in the DFT code (1 atoms): 8 s on 8 vCPUs (AMD EPYC).", "RPBE relaxation of a clean slab, 2 runs (84 atoms): 84 to 387 s each on 16 vCPUs (AMD EPYC).", "RPBE single point of a clean slab, with the search for lower states, in the DFT code (84 atoms): 31 s on one H100.", "RPBE states of a free atom in the DFT code (1 atoms): 16 s on 8 vCPUs (AMD EPYC).", "RPBE points that settle a minimum, and its search for lower states, in the DFT code (85 atoms): 44 s on one H100.", "RPBE points that settle a saddle, and its search for lower states, in the DFT code, 2 runs (85 atoms): 46 to 49 s each on one H100."]}